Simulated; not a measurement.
{"formula": "Mn2GaS4", "space_group": "Fd-3m", "property": "Bader charges", "method": {"name": "r²SCAN, with Bader's analysis of the density", "program": "our DFT code", "known_error": "In our tests on over 100 crystals, our DFT code's and VASP's mean charges of an element differed by 0.01 e in the median, and by about 0.3 e at most, in perchlorates, where our DFT code's match a calculation with all the electrons."}, "notes": ["A Bader charge is not an oxidation state: in a salt it's usually smaller, and in an alloy it also counts how the atoms share the space.", "Our own script averages the atoms' charges, and gives any maximum of the density on a bond between two like atoms of a non-metal or metalloid to those atoms.", "Electrons between the atoms, as in an electride, count as an atom's unless the density has a maximum there.", "The remaining notes are on the crystal's structure and ground state.", "Without a U, r²SCAN can turn an insulating sulfide or selenide with moments into a metal, as r²SCAN did GaV₄S₈ in our tests, though most such metals had no gap in HSE06 either.", "r²SCAN can give a metal moments that are too large, or that the real one lacks, and can choose the wrong order."], "values": {"mean_charges_e": {"Mn": 1.34, "Ga": 1.32, "S": -1.0}, "mean_basin_volumes_Å3": {"Mn": 10.5, "Ga": 13.1, "S": 24.8}}, "structure": {"origin_choice": 2, "cell": {"a": 10.213}, "sites": [["Mn", "16c", 0, 0, 0], ["Ga", "8b", 0.375, 0.375, 0.375], ["S", "32e", 0.2446, 0.2446, 0.2446]], "relaxed_in": "r²SCAN", "starting_structure": "a calculated one from the Alexandria database"}, "ground_state": {"method": "r²SCAN", "program": "our DFT code", "energy_above_hull_meV_per_atom": 35, "magnetic_order": "ferromagnetic"}, "run_times": {"this_property": ["Our DFT code, r²SCAN single point with Bader charges (14 atoms, 8×8×8 k-mesh, spin-polarised): 24 s on 16 vCPUs (AMD EPYC)."]}}